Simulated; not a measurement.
{"formula": "Ni2Rh3", "space_group": "C2/m", "property": "Bader charges", "method": {"name": "r²SCAN, with Bader's analysis of the density", "program": "our DFT code", "known_error": "In our tests on over 100 crystals, our DFT code's and VASP's mean charges of an element differed by 0.01 e in the median, and by about 0.3 e at most, in perchlorates, where our DFT code's match a calculation with all the electrons."}, "notes": ["A Bader charge is not an oxidation state: in a salt it's usually smaller, and in an alloy it also counts how the atoms share the space.", "Our own script averages the atoms' charges, and gives any maximum of the density on a bond between two like atoms of a non-metal or metalloid to those atoms.", "Electrons between the atoms, as in an electride, count as an atom's unless the density has a maximum there.", "The remaining notes are on the crystal's structure and ground state.", "r²SCAN can give a metal moments that are too large, or that the real one lacks, and can choose the wrong order."], "values": {"mean_charges_e": {"Ni": 0.2, "Rh": -0.13}, "mean_basin_volumes_Å3": {"Ni": 10.5, "Rh": 14.2}}, "structure": {"cell": {"a": 8.262, "b": 3.682, "c": 5.863, "beta": 134.69}, "sites": [["Ni", "4i", 0.3955, 0, 0.1952], ["Rh", "2a", 0, 0, 0], ["Rh", "4i", 0.1964, 0, 0.599]], "relaxed_in": "r²SCAN", "starting_structure": "a calculated one from the Alexandria database"}, "ground_state": {"method": "r²SCAN", "program": "our DFT code", "energy_above_hull_meV_per_atom": 33, "magnetic_order": "ferromagnetic"}, "run_times": {"this_property": ["Our DFT code, r²SCAN single point with Bader charges (5 atoms, 1,296 k-points, spin-polarised): 38 s on 16 vCPUs (Intel Xeon)."]}}